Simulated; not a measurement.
{"step": "Si• + H₂O → Si–OH + H", "site": "a dangling bond on Si, backed by three Si", "place": "0.5 Å into the Si from interface 2, the lower (001) face of Si under Al₂O₃", "stack": "Al₂O₃ on Si(001)", "series": ["a molecule that passivates one dangling bond and frees an H atom (at H126, a dangling bond on Si, backed by three Si) in a stack of Al₂O₃ on Si(001), by the molecule", "the step X• + H₂O → X–OH + H (X is the site's own atom), at the dangling bonds in a stack of Al₂O₃ on Si(001)"], "model": "The clean cell has 255 atoms and is 10.9 × 10.9 Å in the plane. It repeats 17 Å of Si and 15 Å of amorphous Al₂O₃, with no vacuum. The cell is a periodic stack of 17 Å of Si(001), at its own r²SCAN lattice in the plane, and 15 Å of amorphous Al₂O₃, of about 3.2 g/cm³. The channel's two faces have 24 Si–O and 4 Si–H bonds, and 2 Si–Si between their own atoms. The film has just enough oxygen to close every shell. The learned potentials NEP89 and PET-MAD melted the film and cooled it over about 110 ps, with restraints that kept the faces' chosen bonds, the layers and a small dipole, and kept it from crystallising. It was chosen from several such quenches for a clean gap and a weak field in the channel, in r²SCAN. r²SCAN made and undid 12 defects in it, to let it settle, and relaxed its atoms and its period. A real interface has many local structures, and this is only one model. The disorder of so small a cell leaves a built-in field of about 0.7 V/nm in the film, in HSE06, which shifts its levels with depth.", "method": "Plane-wave PAW DFT in our DFT code, with waves that fade out about a cutoff of 510 eV and end at 561, the one k-point (¼, ¼, ¼) and 0.01 eV of Gaussian smearing. A model of springs sketched routes for this step, with its possible partners and the sides from which they meet. PET-MAD and another learned potential followed those, and proposed 8 routes. The meta-GGA r²SCAN took a single point at each one's top, and relaxed the ends of the lowest 5, with all atoms free in a fixed lattice. It ran a climbing-image nudged elastic band of five inner images on 2 of them, and the one with about the lowest top is given, with a preference for the named bonds and for low ends. The screened hybrid HSE06 then relaxed that route's ends and band again. The values in the double range-separated hybrid HISS and the long-range corrected hybrid LC-ωPBE are single points on HSE06's structures. The values in r²SCAN+rVV10 and the GGA RPBE are single points on r²SCAN's structures. The periodic images of each stage's fitted dipole are removed by this study's own model of layered dielectrics. Every functional's start, top and end were solved with a search for lower electronic states. This is one step at one site of one model, and another mechanism can be lower. The energies have no vibrations, tunnelling or temperature.", "known_errors": "Against 10 measured activation energies of H₂'s reaction with dangling bonds and of the H's loss, with zero-point terms, HSE06 was 0.35 eV off on average (16% of their size). That missed our marks, but beat predicting no change between like cases. The others' mean misses were: HISS 0.36 eV (17%), r²SCAN 0.39 eV (18%). At the Si and Ge of a channel, its barriers counted from H₂ in the gas were on average 0.33 eV too low (21%), and its energies to free an H atom 0.48 eV too high (18%). Some of the measured barriers count from H₂ dissolved in the oxide, which could move that first error by 0.1 eV (6%) either way. Those are all in Si, SiGe, SiC or SiO₂, and no other material's, passivant's or step's energy was checked. In 162 cases drawn at random, a wider search from another seed found a top over 0.1 eV lower in r²SCAN for 11, by up to 1.05 eV (65% of its barrier). In 124 cases, VASP's r²SCAN barrier on the same structures differed by 0.01 eV on average (0.9%). A site alone was relaxed once from the clean stack's structure, with no search for lower forms. ", "notes": ["In HSE06 and r²SCAN the H that is given off ends bonded to Si1, and not as a free atom.", "In HSE06 the program warned that an end may lie above its minimum, which would make the barrier from it too low.", "In HSE06 the path dips at least 0.12 eV under its start on that side of the top, so the barrier from that dip is higher.", "In HSE06 the path dips at least 0.07 eV under its end on that side of the top, so the barrier from that dip is higher.", "In r²SCAN the start reacted as it relaxed, so it was relaxed again with Si8–O256 held apart, at about a learned potential's distance. It is no minimum, and energies that count from it depend on that distance.", "In r²SCAN the path dips at least 0.16 eV under its start on that side of the top, so the barrier from that dip is higher.", "In HSE06, HISS, LC-ωPBE, r²SCAN, r²SCAN+rVV10 and RPBE the end has a hole in the stack's own bands, or on atoms further from the site. Its energy then may depend on this thin cell, so no barrier or reaction energy uses it."], "conventions": "The reaction energy is the end's less the start's. Each is this route's own local minimum, with the reactants or the products side by side, and their lowest form can lie well under it. Atoms keep their numbers in the clean stack, but for added ones and the site's own H, which follow those, and z runs across the layers. Each near atom is given in one periodic image, so a bond may cross the cell's edge. An IAO charge is an atom's charge in our DFT code's intrinsic atomic orbitals.", "bonds_in_HSE06": {"broken": ["O256–H258"], "formed": ["Si1–H258", "Si8–O256"]}, "barrier_eV": {"HSE06": 0.91, "HISS": 1.01, "LC-ωPBE": 1.02, "r²SCAN": 0.82, "r²SCAN+rVV10": 0.82, "RPBE": 0.82}, "eV over the neutral dangling bond alone and H₂O in the gas": {"start": {"HSE06": 0.01, "HISS": 0.03, "LC-ωPBE": 0.08, "r²SCAN": -0.18, "r²SCAN+rVV10": -0.39, "RPBE": 0.33}, "top": {"HSE06": 0.92, "HISS": 1.04, "LC-ωPBE": 1.11, "r²SCAN": 0.64, "r²SCAN+rVV10": 0.43, "RPBE": 1.15}}, "agreement_of_the_functionals": {"spread_of_the_barrier": "0.20 eV, or 22% of HSE06's barrier"}, "paths": {"HSE06": {"distance_along_it_angstrom": [0.0, 1.95, 3.74, 5.1, 6.06, 8.08, 10.24], "uncorrected_energy_eV": [0.0, -0.12, 0.91, -0.02, -0.1, -0.32, -0.25], "lengths_angstrom": {"Si1–H258": [3.74, 4.47, 5.21, 4.71, 4.2, 2.68, 1.55], "Si8–O256": [2.5, 1.95, 1.75, 1.67, 1.67, 1.66, 1.66], "O256–H258": [0.98, 0.99, 1.33, 2.4, 2.42, 2.83, 4.32]}}, "r²SCAN": {"distance_along_it_angstrom": [0.0, 2.12, 3.75, 5.15, 6.05, 8.02, 10.15], "uncorrected_energy_eV": [0.0, -0.16, 0.82, -0.13, -0.17, -0.42, -0.54], "lengths_angstrom": {"Si1–H258": [3.72, 4.55, 5.2, 4.59, 4.12, 2.63, 1.54], "Si8–O256": [2.44, 1.94, 1.76, 1.67, 1.68, 1.67, 1.66], "O256–H258": [0.99, 1.0, 1.33, 2.38, 2.4, 2.83, 4.33]}}}, "hydrogen's_vibrations_in_r²SCAN": {"moving_atoms_with_all_others_held": ["H258"], "harmonic_modes_per_cm": {"start": [886, 1219, 3164], "top": ["1384i", 670, 776], "end": [689, 1000, 1864]}, "zero_point_energy_to_add_eV": {"barrier": {"H": -0.237, "D": -0.168}, "reverse_barrier": {"H": -0.131, "D": -0.092}, "reaction_energy": {"H": -0.106, "D": -0.075}}}, "electrons_in_HSE06": {"gap of Si, eV": 1.13, "start": {"iao_charges": {"O256": -0.7, "H257": 0.39, "H258": 0.39, "Si8": -0.01}, "hirshfeld_spins": {"Si8": 0.41, "O256": 0.08}, "localised orbitals over the valence edge of Si": [{"eV": 0.67, "spin": "up", "filling": 1.0, "largest_shares": {"Si8": 0.35, "O256": 0.07}}]}, "top": {"iao_charges": {"O256": -0.71, "H257": 0.41, "H258": 0.17, "Si8": 0.38}, "hirshfeld_spins": {"H258": 0.18, "Si8": 0.14, "Si15": 0.1, "O256": 0.1}, "localised orbitals over the valence edge of Si": [{"eV": 0.82, "spin": "up", "filling": 1.0, "largest_shares": {"H258": 0.21, "Si8": 0.12, "Si23": 0.1, "O256": 0.07}}]}, "end": {"iao_charges": {"O256": -0.81, "H257": 0.4, "H258": -0.21, "Si8": 0.55}, "hirshfeld_spins": {"Si31": 0.02, "Si14": 0.01, "Si30": 0.01, "Si12": 0.01}}}, "ends_in_HSE06": {"start": [{"atom": "O256", "bonds_angstrom": {"H257": 0.962, "H258": 0.983}, "bond_angles_degrees": [106.7]}, {"atom": "H257", "bonds_angstrom": {"O256": 0.962}}, {"atom": "H258", "bonds_angstrom": {"O256": 0.983}}, {"atom": "Si8", "bonds_angstrom": {"Si15": 2.308, "Si16": 2.309, "Si5": 2.36}, "bond_angles_degrees": [110.0, 111.2, 115.2]}], "end": [{"atom": "O256", "bonds_angstrom": {"H257": 0.969, "Si8": 1.656}, "bond_angles_degrees": [116.8]}, {"atom": "H257", "bonds_angstrom": {"O256": 0.969}}, {"atom": "H258", "bonds_angstrom": {"Si1": 1.55}}, {"atom": "Si8", "bonds_angstrom": {"O256": 1.656, "Si16": 2.346, "Si15": 2.358, "Si5": 2.42}, "bond_angles_degrees": [105.0, 105.5, 108.4, 109.3, 112.5, 115.4]}]}, "near_atoms_in_HSE06_angstrom": {"start": {"H258": [1.43, 1.56, -1.49], "O256": [0.45, 1.57, -1.54], "H257": [0.2, 2.46, -1.8], "Si15": [-1.25, -0.05, 1.83], "Si8": [-0.36, 1.82, 0.81], "O121": [2.23, -1.27, -0.8], "Al255": [1.78, -1.9, -2.36], "Si16": [1.48, 2.73, 1.88], "O184": [1.45, -0.49, -3.57], "Al136": [-0.42, -0.72, -3.82], "O203": [3.15, 1.39, -2.05], "Si5": [-2.04, 3.44, 0.48], "Si23": [-2.52, 1.28, 3.32], "Al150": [2.57, 0.85, -3.56], "O123": [-2.31, 3.57, -1.12], "Si19": [2.89, 1.32, 3.15], "O246": [-0.79, 0.97, -4.35], "Si11": [4.23, -0.04, 1.78], "Si12": [-3.76, 2.68, 1.94], "O223": [1.89, 2.43, -4.12], "Al163": [4.17, 2.65, -1.59], "Si4": [-5.01, 1.23, 0.66], "Al160": [-2.59, 3.43, -2.83], "Si1": [2.67, 4.36, 0.65], "Si22": [0.17, 4.05, 3.31], "Al218": [0.17, 2.45, -4.67], "O119": [3.24, 4.05, -0.91], "O215": [-0.97, 3.56, -3.72], "O122": [5.39, 2.21, -0.52], "Si9": [4.27, 5.46, 1.96], "Si18": [-5.21, 4.05, 3.2]}, "top, those over 0.1 Å from the start": {"H258": [0.0, 0.0, 0.0], "O256": [0.3, 1.06, -0.74], "H257": [1.25, 1.09, -0.96], "Si15": [-1.12, -0.04, 1.69], "Si8": [-0.23, 1.92, 0.7], "O184": [1.39, -0.44, -3.48]}, "end, those over 0.1 Å from the start": {"H258": [3.92, 2.83, 0.91], "O256": [0.3, 1.4, -0.95], "H257": [1.25, 1.22, -1.05], "Si8": [-0.24, 1.77, 0.57], "Si4": [-4.98, 1.24, 0.55], "Si1": [2.96, 4.03, 0.68], "O122": [5.6, 2.09, -0.77]}}, "other_routes_in_r²SCAN": ["Its top lies 0.00 eV over the given one's, and in it Si5–Si8 also breaks."], "run_times": ["r²SCAN relaxation in our DFT code (255 atoms): 63 s on 16 vCPUs (AMD EPYC).", "r²SCAN single point with a search for lower states in our DFT code, 5 runs (254 to 257 atoms): 123 to 310 s each on 16 vCPUs (AMD EPYC, Intel Xeon, Intel Xeon 6975P-C).", "sketches of the reaction's routes from a model of springs: 3 s on 2 vCPUs (Intel Xeon).", "searches for saddles and their ends with a learned potential, and not DFT (257 atoms): 94 s on one shared H100.", "r²SCAN single point in our DFT code, 8 runs (257 atoms): 67 to 268 s each on 16 vCPUs (AMD EPYC, Intel Xeon).", "r²SCAN relaxation of a reaction's end in our DFT code, 17 runs (254 to 257 atoms): 150 to 1,082 s each on 16 vCPUs (AMD EPYC, AMD EPYC 9755, Intel Xeon, Intel Xeon 6975P-C, Intel Xeon Platinum 8259CL).", "search of the reaction's routes with the learned potential PET-MAD (257 atoms): 878 s on 16 vCPUs (AMD EPYC).", "r²SCAN elastic band in our DFT code, 2 runs (257 atoms): 2,750 to 5,190 s each on 16 vCPUs (AMD EPYC, Intel Xeon).", "r²SCAN relaxation of a reaction's end in our DFT code (257 atoms): 16 s on one H100.", "HSE06 relaxation in our DFT code (255 atoms): 289 s on 16 vCPUs (AMD EPYC).", "HSE06 single point with a search for lower states in our DFT code (255 atoms): 433 s on 32 vCPUs (AMD EPYC).", "HSE06 relaxation of a reaction's end in our DFT code, 2 runs (257 atoms): 27 to 30 s each on one H100.", "HSE06 elastic band in our DFT code (257 atoms): 303 s on one H100.", "HSE06 single point with a search for lower states in our DFT code, 3 runs (257 atoms): 36 to 41 s each on one H100.", "HSE06 relaxation of a reaction's end in our DFT code (254 atoms): 18 s on one H200.", "HSE06 single point with a search for lower states in our DFT code (254 atoms): 29 s on one H200.", "HISS single point with a search for lower states in our DFT code, 3 runs (257 atoms): 48 to 53 s each on one H100.", "HISS single point with a search for lower states in our DFT code (255 atoms): 512 s on 32 vCPUs (AMD EPYC).", "HISS single point with a search for lower states in our DFT code (254 atoms): 68 s on one H200.", "RPBE single point with a search for lower states in our DFT code, 5 runs (254 to 257 atoms): 101 to 360 s each on 16 vCPUs (AMD EPYC, Intel Xeon).", "r²SCAN+rVV10 single point with a search for lower states in our DFT code, 5 runs (254 to 257 atoms): 170 to 515 s each on 16 vCPUs (AMD EPYC, AMD EPYC 9755, Intel Xeon).", "LC-ωPBE single point with a search for lower states in our DFT code, 3 runs (257 atoms): 80 to 333 s each on one H100.", "LC-ωPBE single point with a search for lower states in our DFT code, 2 runs (254 to 255 atoms): 66 to 68 s each on one H200.", "r²SCAN displacements of hydrogen in our DFT code, 3 runs (257 atoms): 232 to 602 s each on 16 vCPUs (AMD EPYC, Intel Xeon)."]}